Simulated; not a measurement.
{"formula": "GeSiO4", "space_group": "I-4", "property": "Seebeck coefficient against doping and temperature", "of": {"carriers": "holes"}, "method": {"name": "Boltzmann equation at a constant relaxation time, on HSE06's bands with spin–orbit coupling, as our own script fitted them to its levels and r²SCAN's", "program": "The DFT code and BoltzTraP2 26.3.1"}, "notes": ["BoltzTraP2 interpolated the bands from 148 k-points that symmetry leaves distinct, and misses further points near the edges by about 1 meV.", "Each mass is that of one parabolic band with as many holes and the same conductivity or Seebeck coefficient.", "The values without an axis are for grains of all orientations side by side.", "While one sign of carrier conducts, the coefficient depends on how the relaxation time changes with energy, and not on its length. The second set of values has scattering in proportion to the density of states, which in doped crystals missed measurements by more, nearly always falling short, and sometimes had the wrong sign.", "Doping only moves the Fermi level in the static crystal's bands, which is crude at 10²¹ per cm³. Phonon drag and polarons are left out, and whether the crystal can be so doped or so heated isn't calculated.", "The remaining notes are on the crystal's structure and ground state.", "The gap in r²SCAN is typically 20 to 30% too narrow, by our tests."], "caution": "Some of these results are doubtful; see the notes after them.", "values": {"net_doping_per_cm3": [1e+18, 1e+19, 1e+20, 1e+21], "seebeck_coefficient_microvolt_per_K": {"300 K": [868, 669, 471, 273], "600 K": [914, 715, 517, 318], "900 K": [938, 740, 542, 343]}, "seebeck_coefficient_with_scattering_by_density_of_states_microvolt_per_K": {"300 K": [833, 635, 438, 247], "600 K": [939, 742, 544, 348], "900 K": [1007, 809, 611, 414]}, "seebeck_coefficient_by_axis_microvolt_per_K": {"a": {"300 K": [878, 680, 481, 283], "600 K": [923, 725, 527, 328], "900 K": [946, 748, 549, 350]}, "c": {"300 K": [841, 643, 444, 245], "600 K": [879, 681, 482, 283], "900 K": [906, 708, 510, 310]}}, "conductivity_over_relaxation_time_1e18_per_ohm_m_s": {"300 K": [0.0024, 0.024, 0.24, 2.3], "600 K": [0.0016, 0.016, 0.15, 1.5], "900 K": [0.0012, 0.012, 0.12, 1.2]}, "conductivity_over_relaxation_time_by_axis_1e18_per_ohm_m_s": {"a": {"300 K": [0.0026, 0.026, 0.25, 2.5], "600 K": [0.0018, 0.018, 0.18, 1.8], "900 K": [0.0015, 0.015, 0.15, 1.5]}, "c": {"300 K": [0.002, 0.02, 0.2, 1.9], "600 K": [0.001, 0.01, 0.1, 0.98], "900 K": [0.0007, 0.007, 0.069, 0.67]}}, "fermi_level_below_the_valence_band_top_eV": {"300 K": [-0.21, -0.15, -0.09, -0.03], "600 K": [-0.47, -0.35, -0.23, -0.11], "900 K": [-0.73, -0.55, -0.37, -0.19]}, "conductivity_mass_in_electron_masses": {"300 K": [12, 12, 12, 12], "600 K": [18, 18, 18, 19], "900 K": [23, 23, 23, 23]}, "seebeck_mass_in_electron_masses": {"300 K": [18, 18, 18, 18], "600 K": [13, 13, 13, 13], "900 K": [10, 10, 10, 10]}, "highest_power_factor_over_relaxation_time_1e10_W_per_m_K2_s": {"300 K": 17, "600 K": 15, "900 K": 14}, "doping_at_that_power_factor_per_cm3": {"300 K": 1e+21, "600 K": 1e+21, "900 K": 1e+21}, "seebeck_coefficient_at_that_power_factor_microvolt_per_K": {"300 K": 273, "600 K": 318, "900 K": 343}, "gap_of_these_bands_eV": 6.8}, "structure": {"cell": {"a": 4.965, "c": 7.439}, "sites": [["Ge", "2a", 0, 0, 0], ["Si", "2c", 0, 0.5, 0.25], ["O", "8g", 0.1288, 0.2606, 0.1294]], "relaxed_in": "r²SCAN", "starting_structure": "a calculated one from the Alexandria database"}, "ground_state": {"method": "r²SCAN", "program": "dft", "energy_above_hull_meV_per_atom": 50, "magnetic_order": "none"}, "notes_on_the_results": {"notes": ["The holes are so heavy that they may hop rather than move in bands, which the calculation assumes.", "The bands are r²SCAN's, corrected by a fit to HSE06's own levels at 62 k-points. Near the edges the fit misses a point that is left out of it by about 2 meV, on average.", "The bands have a gap of 6.80 eV, against a gap of 5.58 eV in r²SCAN with spin–orbit coupling.", "Within 0.3 eV of their top, the valence bands have maxima at a point near k = (0.39, 0.28, 0) (4 valleys), at the zone-boundary point k = (0.5, 0, 0.5) (4 valleys, 0.01 eV lower), at the zone-boundary point k = (0, 0, 1) (one valley, shared by 2 bands, 0.04 eV lower), at Γ (one valley, 0.08 eV lower) and further off at other points. Here k is in the reciprocal axes of the conventional cell. Valleys with a barrier of under 15 meV between them count as one.", "The highest power factor is sought among the dopings of 10¹⁷ to 10²¹ per cm³ that give the coefficient the carriers' own sign, and leave the Fermi level within 0.5 eV of the gap. At 300, 600 and 900 K it is still rising at one of those limits."], "on_the_method": {"known_error": "In our only tests with gaps over 1 eV in r²SCAN, on three oxides and TiCoSb, whose gaps reach 2.2 eV, it fell short of all 14 measured coefficients, typically by a third."}}, "run_times": {"this_property": ["r²SCAN+SOC single point with band energies, 2 runs (6 atoms, 5×5×5 k-mesh): 9 s (bands at 67 k-points) and 10 s (bands at 97 k-points) on 16 vCPUs (AMD EPYC).", "r²SCAN+SOC single point with band energies, 3 runs (6 atoms, 5×5×5 k-mesh): from 8 s (bands at 7 k-points) to 16 s (bands at 21 k-points) on 4 vCPUs (AMD EPYC), summing to 36 s.", "Gaussian-process model of a hybrid's correction to the bands, 3 runs: 1 to 2 s each on 4 vCPUs (Intel Xeon), summing to 5 s.", "HSE06+SOC single point with band energies, 2 runs (6 atoms, 4×4×4 k-mesh, light settings): 46 s (bands at 20 k-points) and 62 s (bands at 28 k-points) on 16 vCPUs (AMD EPYC).", "BoltzTraP2, band interpolation and Boltzmann transport (6 atoms, 12 bands, 148 irreducible k-points): 11 s on 4 vCPUs (Intel Xeon).", "BoltzTraP2, band interpolation and search for valleys (6 atoms, 12 bands, 148 irreducible k-points): 4 s on 4 vCPUs (Intel Xeon).", "Together these used 38 vCPU-minutes."]}}